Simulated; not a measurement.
{"material": "amorphous Ga₀.₆Ti₀.₄O₁.₀₃N₀.₄₄ on GaN", "family": "amorphous insulators on GaN and silicon carbide", "design": {"channel": "GaN", "host": "Ga", "guest": "Ti", "share": 0.4, "nitrogen": 0.3}, "what": "one periodic stack of amorphous Ga₀.₆Ti₀.₄O₁.₀₃N₀.₄₄ and GaN(0001), with two interfaces", "formula": "Ga150Ti20H18N144O58", "method": "Quenched from the melt with the learned potential PET-MAD, and partly relaxed in r²SCAN with the channel's inner planes held. The barriers use this stack's line-up, HSE06 edges for the channel, and dielectric-dependent PBE0 edges for the vibrating glass. The channel is two mirrored halves, whose backs are capped with hydrogen and face each other across a gap.", "check_against_measurements": {"summary": "Barriers for holes were compared with 18 photoemission values from three groups, mostly of simple oxides on GaN. A change of insulator within one group's values was 0.63 eV off, against 1.03 eV for predicting no change, but among the metal oxides alone it was hardly better than predicting no change. Barriers for electrons failed the same check (1.6 eV off, no better than no change), and oxynitrides, the interface's own dipole and the other properties are unchecked.", "properties": {"barrier for holes": {"bar": "missed, with an error in a change of 0.63 eV, where 0.5 was allowed and predicting no change gives 1.03", "least_change_taken_as_resolved": "0.65 eV"}}, "failed": {"barrier for electrons": "an error in a change of 1.63 eV, against a bar of 0.50 and 1.60 for predicting no change"}}, "known_limit": "Against 12 measured cases on GaN and SiC, ten of this method's conduction edges were within about 0.8 eV, as often high as low. MgO's was about 3 eV too low, and that of an oxide of Al and Ti 1.5 eV too high. So a change in the barrier for electrons between insulators was no better than predicting none.", "caveats": ["By our own rule, a cell is partly crystallised if its cations' strongest Bragg peak is over half a perfect crystal's. Glassy ones have 0.15 to 0.4 of it, and some lie between.", "The hybrid's gaps of these glasses can miss those of real films by about 2 eV either way. Silica's is 9.9 eV against a measured 8.9 (Afanas'ev and Stesmans, 2000), and MgO's barriers on GaN are 2.3 eV for holes and 0.1 for electrons, against a measured 1.2 and 2.8 (Supardan and colleagues, 2019)."], "against_photoemission": "This very pair wasn't compared. In the check's Ga₂O₃ on GaN, the insulator's conduction edge over the channel's valence edge is 0.38 eV below one group's measured value, and the barrier for holes is within 0.1 eV of one group's measured value. Nitrogen moves the valence edge, and this design may miss by another amount.", "quench_ps": 13.8, "partly_crystallised": false, "strongest_bragg_peak_of_the_cations": 0.206, "barriers_ev": {"electrons": 1.041, "holes": -0.275}, "r2scan_gap_at_one_k_point_ev": 1.559, "largest_force_left_ev_angstrom": 0.092, "structure_from_learned_potential": {"lattice_angstrom": [[9.567, 5.524, 0.0], [-9.567, 5.524, 0.0], [0.0, 0.0, 46.152]], "sites_fractional": [["Ga", 0.0002, 0.5038, 0.606], ["Ga", 0.1684, 0.8406, 0.6068], ["Ga", 0.002, 0.0014, 0.6062], ["Ga", 0.1669, 0.3335, 0.6094], ["Ga", 0.3295, 0.6675, 0.6119], ["Ga", 0.3378, 0.1688, 0.6081], ["Ga", 0.4975, 0.5019, 0.6093], ["Ga", 0.6661, 0.8375, 0.6089], ["Ga", 0.5025, 0.0031, 0.6072], ["Ga", 0.6672, 0.3379, 0.6067], ["Ga", 0.8271, 0.6674, 0.6079], ["Ga", 0.8342, 0.1689, 0.605], ["N", 0.1686, 0.6708, 0.5946], ["N", 0.3371, 0.004, 0.5932], ["N", 0.1699, 0.1699, 0.5942], ["N", 0.3293, 0.5023, 0.5956], ["N", 0.4959, 0.832, 0.5949], ["N", 0.501, 0.3376, 0.5938], ["N", 0.6622, 0.6689, 0.594], ["N", 0.834, 0.0013, 0.5936], ["N", 0.6672, 0.1698, 0.5935], ["N", 0.8332, 0.5033, 0.5932], ["N", 0.9975, 0.8332, 0.5934], ["N", 0.0034, 0.3367, 0.5939], ["Ga", 0.1683, 0.6676, 0.552], ["Ga", 0.3339, 0.0008, 0.5513], ["Ga", 0.1675, 0.1677, 0.5518], ["Ga", 0.3329, 0.5008, 0.5527], ["Ga", 0.4989, 0.8322, 0.5524], ["Ga", 0.4999, 0.3342, 0.5517], ["Ga", 0.6658, 0.6667, 0.552], ["Ga", 0.8329, 0.9991, 0.5513], ["Ga", 0.6661, 0.1669, 0.5512], ["Ga", 0.8333, 0.5008, 0.5513], ["Ga", 0.9994, 0.8328, 0.5514], ["Ga", 0.0015, 0.3342, 0.5514], ["N", 0.0, 0.5, 0.5378], ["N", 0.1667, 0.8333, 0.5378], ["N", 0.0, 0.0, 0.5378], ["N", 0.1667, 0.3333, 0.5378], ["N", 0.3333, 0.6667, 0.5378], ["N", 0.3333, 0.1667, 0.5378], ["N", 0.5, 0.5, 0.5378], ["N", 0.6667, 0.8333, 0.5378], ["N", 0.5, 0.0, 0.5378], ["N", 0.6667, 0.3333, 0.5378], ["N", 0.8333, 0.6667, 0.5378], ["N", 0.8333, 0.1667, 0.5378], ["Ga", 0.0, 0.5, 0.4954], ["Ga", 0.1667, 0.8333, 0.4954], ["Ga", 0.0, 0.0, 0.4954], ["Ga", 0.1667, 0.3333, 0.4954], ["Ga", 0.3333, 0.6667, 0.4954], ["Ga", 0.3333, 0.1667, 0.4954], ["Ga", 0.5, 0.5, 0.4954], ["Ga", 0.6667, 0.8333, 0.4954], ["Ga", 0.5, 0.0, 0.4954], ["Ga", 0.6667, 0.3333, 0.4954], ["Ga", 0.8333, 0.6667, 0.4954], ["Ga", 0.8333, 0.1667, 0.4954], ["N", 0.1667, 0.6667, 0.4815], ["N", 0.3333, 1.0, 0.4815], ["N", 0.1667, 0.1667, 0.4815], ["N", 0.3333, 0.5, 0.4815], ["N", 0.5, 0.8333, 0.4815], ["N", 0.5, 0.3333, 0.4815], ["N", 0.6667, 0.6667, 0.4815], ["N", 0.8333, 1.0, 0.4815], ["N", 0.6667, 0.1667, 0.4815], ["N", 0.8333, 0.5, 0.4815], ["N", 0.0, 0.8333, 0.4815], ["N", 1.0, 0.3333, 0.4815], ["Ga", 0.1667, 0.6667, 0.4391], ["Ga", 0.3333, 1.0, 0.4391], ["Ga", 0.1667, 0.1667, 0.4391], ["Ga", 0.3333, 0.5, 0.4391], ["Ga", 0.5, 0.8333, 0.4391], ["Ga", 0.5, 0.3333, 0.4391], ["Ga", 0.6667, 0.6667, 0.4391], ["Ga", 0.8333, 1.0, 0.4391], ["Ga", 0.6667, 0.1667, 0.4391], ["Ga", 0.8333, 0.5, 0.4391], ["Ga", 0.0, 0.8333, 0.4391], ["Ga", 1.0, 0.3333, 0.4391], ["N", 0.0, 0.5, 0.4252], ["N", 0.1667, 0.8333, 0.4252], ["N", 0.0, 0.0, 0.4252], ["N", 0.1667, 0.3333, 0.4252], ["N", 0.3333, 0.6667, 0.4252], ["N", 0.3333, 0.1667, 0.4252], ["N", 0.5, 0.5, 0.4252], ["N", 0.6667, 0.8333, 0.4252], ["N", 0.5, 0.0, 0.4252], ["N", 0.6667, 0.3333, 0.4252], ["N", 0.8333, 0.6667, 0.4252], ["N", 0.8333, 0.1667, 0.4252], ["Ga", 0.0, 0.5, 0.3828], ["Ga", 0.1667, 0.8333, 0.3828], ["Ga", 0.0, 0.0, 0.3828], ["Ga", 0.1667, 0.3333, 0.3828], ["Ga", 0.3333, 0.6667, 0.3828], ["Ga", 0.3333, 0.1667, 0.3828], ["Ga", 0.5, 0.5, 0.3828], ["Ga", 0.6667, 0.8333, 0.3828], ["Ga", 0.5, 0.0, 0.3828], ["Ga", 0.6667, 0.3333, 0.3828], ["Ga", 0.8333, 0.6667, 0.3828], ["Ga", 0.8333, 0.1667, 0.3828], ["N", 0.1667, 0.6667, 0.369], ["N", 0.3333, 1.0, 0.369], ["N", 0.1667, 0.1667, 0.369], ["N", 0.3333, 0.5, 0.369], ["N", 0.5, 0.8333, 0.369], ["N", 0.5, 0.3333, 0.369], ["N", 0.6667, 0.6667, 0.369], ["N", 0.8333, 1.0, 0.369], ["N", 0.6667, 0.1667, 0.369], ["N", 0.8333, 0.5, 0.369], ["N", 0.0, 0.8333, 0.369], ["N", 1.0, 0.3333, 0.369], ["H", 0.3333, 1.0, 0.3469], ["H", 0.1667, 0.1667, 0.3469], ["H", 0.3333, 0.5, 0.3469], ["H", 0.5, 0.8333, 0.3469], ["H", 0.6667, 0.6667, 0.3469], ["H", 0.6667, 0.1667, 0.3469], ["H", 0.8333, 0.5, 0.3469], ["H", 0.0, 0.8333, 0.3469], ["H", 1.0, 0.3333, 0.3469], ["Ga", 0.0062, 0.5013, 0.9987], ["Ga", 0.1694, 0.8362, 0.0011], ["Ga", 0.0012, 0.9989, 0.0019], ["Ga", 0.1644, 0.3322, 0.0013], ["Ga", 0.3379, 0.6662, 0.9991], ["Ga", 0.3348, 0.1665, 0.9999], ["Ga", 0.5024, 0.5006, 0.003], ["Ga", 0.669, 0.8319, 0.001], ["Ga", 0.4999, 0.9996, 0.9972], ["Ga", 0.6735, 0.3311, 0.0039], ["Ga", 0.8375, 0.6675, 0.0009], ["Ga", 0.8332, 0.1613, 0.0003], ["N", 0.1718, 0.669, 0.0128], ["N", 0.3361, 0.0019, 0.0139], ["N", 0.1681, 0.1669, 0.0137], ["N", 0.3328, 0.4987, 0.0143], ["N", 0.5006, 0.8332, 0.013], ["N", 0.5027, 0.3323, 0.0145], ["N", 0.6707, 0.6657, 0.0149], ["N", 0.8354, 0.9985, 0.0147], ["N", 0.6679, 0.1607, 0.0145], ["N", 0.8414, 0.5025, 0.0137], ["N", 0.0026, 0.834, 0.0151], ["N", 0.9974, 0.3313, 0.0135], ["Ga", 0.1676, 0.667, 0.0559], ["Ga", 0.3346, 0.0005, 0.0561], ["Ga", 0.1673, 0.1667, 0.0565], ["Ga", 0.333, 0.5003, 0.0567], ["Ga", 0.4998, 0.8338, 0.0557], ["Ga", 0.4998, 0.3327, 0.0568], ["Ga", 0.6677, 0.667, 0.0569], ["Ga", 0.8335, 1.0, 0.0568], ["Ga", 0.6663, 0.1643, 0.0565], ["Ga", 0.8354, 0.5011, 0.0565], ["Ga", 0.0005, 0.8335, 0.057], ["Ga", 0.9989, 0.333, 0.0562], ["N", 0.0, 0.5, 0.0701], ["N", 0.1667, 0.8333, 0.0701], ["N", 0.0, 0.0, 0.0701], ["N", 0.1667, 0.3333, 0.0701], ["N", 0.3333, 0.6667, 0.0701], ["N", 0.3333, 0.1667, 0.0701], ["N", 0.5, 0.5, 0.0701], ["N", 0.6667, 0.8333, 0.0701], ["N", 0.5, 0.0, 0.0701], ["N", 0.6667, 0.3333, 0.0701], ["N", 0.8333, 0.6667, 0.0701], ["N", 0.8333, 0.1667, 0.0701], ["Ga", 0.0, 0.5, 0.1125], ["Ga", 0.1667, 0.8333, 0.1125], ["Ga", 0.0, 0.0, 0.1125], ["Ga", 0.1667, 0.3333, 0.1125], ["Ga", 0.3333, 0.6667, 0.1125], ["Ga", 0.3333, 0.1667, 0.1125], ["Ga", 0.5, 0.5, 0.1125], ["Ga", 0.6667, 0.8333, 0.1125], ["Ga", 0.5, 0.0, 0.1125], ["Ga", 0.6667, 0.3333, 0.1125], ["Ga", 0.8333, 0.6667, 0.1125], ["Ga", 0.8333, 0.1667, 0.1125], ["N", 0.1667, 0.6667, 0.1264], ["N", 0.3333, 1.0, 0.1264], ["N", 0.1667, 0.1667, 0.1264], ["N", 0.3333, 0.5, 0.1264], ["N", 0.5, 0.8333, 0.1264], ["N", 0.5, 0.3333, 0.1264], ["N", 0.6667, 0.6667, 0.1264], ["N", 0.8333, 1.0, 0.1264], ["N", 0.6667, 0.1667, 0.1264], ["N", 0.8333, 0.5, 0.1264], ["N", 0.0, 0.8333, 0.1264], ["N", 1.0, 0.3333, 0.1264], ["Ga", 0.1667, 0.6667, 0.1688], ["Ga", 0.3333, 1.0, 0.1688], ["Ga", 0.1667, 0.1667, 0.1688], ["Ga", 0.3333, 0.5, 0.1688], ["Ga", 0.5, 0.8333, 0.1688], ["Ga", 0.5, 0.3333, 0.1688], ["Ga", 0.6667, 0.6667, 0.1688], ["Ga", 0.8333, 1.0, 0.1688], ["Ga", 0.6667, 0.1667, 0.1688], ["Ga", 0.8333, 0.5, 0.1688], ["Ga", 0.0, 0.8333, 0.1688], ["Ga", 1.0, 0.3333, 0.1688], ["N", 0.0, 0.5, 0.1827], ["N", 0.1667, 0.8333, 0.1827], ["N", 0.0, 0.0, 0.1827], ["N", 0.1667, 0.3333, 0.1827], ["N", 0.3333, 0.6667, 0.1827], ["N", 0.3333, 0.1667, 0.1827], ["N", 0.5, 0.5, 0.1827], ["N", 0.6667, 0.8333, 0.1827], ["N", 0.5, 0.0, 0.1827], ["N", 0.6667, 0.3333, 0.1827], ["N", 0.8333, 0.6667, 0.1827], ["N", 0.8333, 0.1667, 0.1827], ["Ga", 0.0, 0.5, 0.2251], ["Ga", 0.1667, 0.8333, 0.2251], ["Ga", 0.0, 0.0, 0.2251], ["Ga", 0.1667, 0.3333, 0.2251], ["Ga", 0.3333, 0.6667, 0.2251], ["Ga", 0.3333, 0.1667, 0.2251], ["Ga", 0.5, 0.5, 0.2251], ["Ga", 0.6667, 0.8333, 0.2251], ["Ga", 0.5, 0.0, 0.2251], ["Ga", 0.6667, 0.3333, 0.2251], ["Ga", 0.8333, 0.6667, 0.2251], ["Ga", 0.8333, 0.1667, 0.2251], ["N", 0.1667, 0.6667, 0.239], ["N", 0.3333, 1.0, 0.239], ["N", 0.1667, 0.1667, 0.239], ["N", 0.3333, 0.5, 0.239], ["N", 0.5, 0.8333, 0.239], ["N", 0.5, 0.3333, 0.239], ["N", 0.6667, 0.6667, 0.239], ["N", 0.8333, 1.0, 0.239], ["N", 0.6667, 0.1667, 0.239], ["N", 0.8333, 0.5, 0.239], ["N", 0.0, 0.8333, 0.239], ["N", 1.0, 0.3333, 0.239], ["H", 0.3333, 1.0, 0.2611], ["H", 0.1667, 0.1667, 0.2611], ["H", 0.3333, 0.5, 0.2611], ["H", 0.5, 0.8333, 0.2611], ["H", 0.6667, 0.6667, 0.2611], ["H", 0.6667, 0.1667, 0.2611], ["H", 0.8333, 0.5, 0.2611], ["H", 0.0, 0.8333, 0.2611], ["H", 1.0, 0.3333, 0.2611], ["N", 0.3267, 0.6734, 0.6567], ["O", 0.7218, 0.2588, 0.9109], ["Ti", 0.0167, 0.7643, 0.8193], ["Ga", 0.1327, 0.6098, 0.7667], ["Ti", 0.8121, 0.7589, 0.877], ["O", 0.2009, 0.1537, 0.6956], ["O", 0.0529, 0.0942, 0.7489], ["O", 0.3658, 0.3488, 0.7442], ["Ti", 0.5793, 0.8337, 0.8828], ["O", 0.0936, 0.6613, 0.6928], ["O", 0.7014, 0.9605, 0.9092], ["O", 0.4814, 0.9657, 0.7652], ["Ga", 0.9063, 0.4289, 0.8287], ["O", 0.0828, 0.4918, 0.8448], ["Ti", 0.3114, 0.4871, 0.7436], ["O", 0.8122, 0.5213, 0.7016], ["O", 0.6842, 0.1888, 0.6896], ["Ti", 0.8383, 0.3412, 0.727], ["Ti", 0.9258, 0.9239, 0.7737], ["O", 0.5103, 0.4979, 0.9622], ["O", 0.7263, 0.3342, 0.8492], ["O", 0.339, 0.5801, 0.8412], ["O", 0.2409, 0.7637, 0.7397], ["N", 0.6548, 0.6826, 0.6933], ["O", 0.1787, 0.5745, 0.903], ["Ga", 0.2586, 0.2713, 0.9407], ["N", 0.8528, 0.0283, 0.6902], ["Ga", 0.5114, 0.1747, 0.6741], ["O", 0.8816, 0.6948, 0.9613], ["O", 0.2138, 0.5009, 0.7771], ["O", 0.1698, 0.8704, 0.961], ["Ga", 0.5273, 0.6665, 0.8251], ["O", 0.678, 0.3255, 0.9639], ["N", 0.6751, 0.8194, 0.9605], ["N", 0.6636, 0.851, 0.65], ["O", 0.9569, 0.808, 0.8525], ["N", 0.5143, 0.3428, 0.6932], ["O", 0.9883, 0.8421, 0.6905], ["Ga", 0.9915, 0.1599, 0.6648], ["Ga", 0.1597, 0.999, 0.6693], ["N", 0.8597, 0.5594, 0.8146], ["Ga", 0.8004, 0.9768, 0.8371], ["N", 0.3486, 0.1854, 0.9573], ["O", 0.6743, 0.5643, 0.7492], ["Ga", 0.8813, 0.0592, 0.73], ["O", 0.2283, 0.0614, 0.8528], ["Ti", 0.1865, 0.505, 0.938], ["N", 0.5729, 0.5261, 0.813], ["Ti", 0.1046, 0.0925, 0.8309], ["O", 0.2376, 0.4788, 0.7084], ["Ga", 0.1874, 0.8882, 0.766], ["Ti", 0.5812, 0.1111, 0.8378], ["O", 0.6314, 0.2868, 0.7476], ["Ga", 0.6691, 0.1591, 0.9441], ["O", 0.9718, 0.0677, 0.8565], ["Ga", 0.3371, 0.0069, 0.9415], ["O", 0.4861, 0.2321, 0.8061], ["O", 0.8509, 0.765, 0.7977], ["Ti", 0.62, 0.2926, 0.8859], ["Ga", 0.4104, 0.9118, 0.7273], ["O", 0.9645, 0.3328, 0.8048], ["O", 0.8896, 0.8553, 0.9128], ["Ga", 0.5542, 0.3905, 0.7322], ["O", 0.7528, 0.5762, 0.8776], ["Ga", 0.5366, 0.349, 0.9506], ["Ti", 0.6709, 0.0011, 0.6757], ["Ga", 0.4634, 0.4676, 0.8919], ["O", 0.54, 0.3705, 0.9122], ["Ga", 0.9982, 0.6887, 0.6614], ["O", 0.5093, 0.0075, 0.6482], ["O", 0.8108, 0.1268, 0.9595], ["Ti", 0.5048, 0.1479, 0.7733], ["Ga", 0.6626, 0.5173, 0.6727], ["N", 0.8222, 0.6669, 0.6491], ["Ga", 0.7301, 0.5826, 0.7874], ["O", 0.0081, 0.8022, 0.7494], ["O", 0.99, 0.5054, 0.6467], ["N", 0.5445, 0.6597, 0.9021], ["N", 0.683, 0.7904, 0.853], ["Ti", 0.8209, 0.8263, 0.6747], ["Ga", 0.1456, 0.5275, 0.6805], ["N", 0.1797, 0.7534, 0.7951], ["O", 0.3511, 0.6352, 0.9578], ["Ti", 0.3007, 0.9651, 0.8688], ["O", 0.2888, 0.3899, 0.9115], ["O", 0.0591, 0.511, 0.9598], ["Ga", 0.8298, 0.3325, 0.6637], ["N", 0.4825, 0.4968, 0.6505], ["N", 0.4929, 0.1191, 0.8738], ["N", 0.8546, 0.2038, 0.7459], ["O", 0.5158, 0.7869, 0.8012], ["O", 0.3654, 0.9884, 0.6944], ["O", 0.8436, 0.1807, 0.6456], ["Ti", 0.839, 0.1705, 0.7866], ["Ga", 0.5293, 0.6625, 0.9425], ["Ti", 0.0016, 0.8429, 0.9425], ["O", 0.1547, 0.3299, 0.9604], ["O", 0.6756, 0.3394, 0.6473], ["N", 0.891, 0.0425, 0.801], ["O", 0.17, 0.7676, 0.8554], ["Ga", 0.2305, 0.1527, 0.7359], ["O", 0.9603, 0.3656, 0.6934], ["Ga", 0.386, 0.8368, 0.7982], ["O", 0.1574, 0.3142, 0.6515], ["Ti", 0.8052, 0.9627, 0.9398], ["Ti", 0.3497, 0.3127, 0.6701], ["N", 0.347, 0.1676, 0.6493], ["Ti", 0.2329, 0.6482, 0.8662], ["Ga", 0.6485, 0.716, 0.7333], ["O", 0.4116, 0.9676, 0.8269], ["O", 0.4954, 0.3803, 0.8602], ["O", 0.6733, 0.0268, 0.852], ["N", 0.4962, 0.0139, 0.9563], ["Ga", 0.3335, 0.8537, 0.6644], ["O", 0.6745, 0.1565, 0.7993], ["O", 0.4658, 0.6438, 0.744], ["Ga", 0.177, 0.4273, 0.8184], ["N", 0.2218, 0.2833, 0.82], ["O", 0.9885, 0.9878, 0.9604], ["O", 0.0967, 0.9508, 0.8018], ["Ga", 0.4123, 0.3383, 0.8216], ["O", 0.2402, 0.9544, 0.9072], ["Ti", 0.9689, 0.6555, 0.7222], ["Ga", 0.507, 0.6737, 0.6658], ["N", 0.7822, 0.8814, 0.7486], ["O", 0.4052, 0.8098, 0.8773], ["N", 0.3233, 0.0708, 0.7541], ["O", 0.0094, 0.0107, 0.6469], ["N", 0.9631, 0.5128, 0.746], ["N", 0.1703, 0.8493, 0.6479], ["Ga", 0.6903, 0.4961, 0.8413], ["O", 0.5448, 0.898, 0.7032]]}, "structure_after_r2scan": {"lattice_angstrom": [[9.567, 5.524, 0.0], [-9.567, 5.524, 0.0], [0.0, 0.0, 46.152]], "sites_fractional": [["Ga", 0.9982, 0.5021, 0.6065], ["Ga", 0.1655, 0.839, 0.6071], ["Ga", 0.9992, 0.0005, 0.6059], ["Ga", 0.1646, 0.3318, 0.6094], ["Ga", 0.3267, 0.6662, 0.6121], ["Ga", 0.3354, 0.1671, 0.6081], ["Ga", 0.4944, 0.4998, 0.6092], ["Ga", 0.6637, 0.8358, 0.6088], ["Ga", 0.5002, 0.0016, 0.6074], ["Ga", 0.6651, 0.337, 0.6069], ["Ga", 0.8247, 0.6657, 0.6081], ["Ga", 0.8319, 0.1679, 0.6052], ["N", 0.1661, 0.6695, 0.5947], ["N", 0.3348, 0.0023, 0.5933], ["N", 0.1681, 0.1687, 0.594], ["N", 0.3268, 0.5013, 0.5955], ["N", 0.4937, 0.831, 0.5949], ["N", 0.4987, 0.3359, 0.5938], ["N", 0.6599, 0.6673, 0.594], ["N", 0.8315, 0.0006, 0.5934], ["N", 0.6649, 0.1687, 0.5936], ["N", 0.8318, 0.5019, 0.5933], ["N", 0.9954, 0.8323, 0.5934], ["N", 0.0013, 0.3355, 0.594], ["Ga", 0.1679, 0.6674, 0.5522], ["Ga", 0.3338, 0.0006, 0.5515], ["Ga", 0.1675, 0.1677, 0.5518], ["Ga", 0.3324, 0.5008, 0.5528], ["Ga", 0.4985, 0.8321, 0.5525], ["Ga", 0.4997, 0.334, 0.5518], ["Ga", 0.6656, 0.6666, 0.5521], ["Ga", 0.8326, 0.9991, 0.5513], ["Ga", 0.6658, 0.1668, 0.5513], ["Ga", 0.8332, 0.5006, 0.5514], ["Ga", 0.9991, 0.8326, 0.5515], ["Ga", 0.0014, 0.3341, 0.5516], ["N", 0.0, 0.5, 0.5378], ["N", 0.1667, 0.8333, 0.5378], ["N", 0.0, 0.0, 0.5378], ["N", 0.1667, 0.3333, 0.5378], ["N", 0.3333, 0.6667, 0.5378], ["N", 0.3333, 0.1667, 0.5378], ["N", 0.5, 0.5, 0.5378], ["N", 0.6667, 0.8333, 0.5378], ["N", 0.5, 0.0, 0.5378], ["N", 0.6667, 0.3333, 0.5378], ["N", 0.8333, 0.6667, 0.5378], ["N", 0.8333, 0.1667, 0.5378], ["Ga", 0.0, 0.5, 0.4954], ["Ga", 0.1667, 0.8333, 0.4954], ["Ga", 0.0, 0.0, 0.4954], ["Ga", 0.1667, 0.3333, 0.4954], ["Ga", 0.3333, 0.6667, 0.4954], ["Ga", 0.3333, 0.1667, 0.4954], ["Ga", 0.5, 0.5, 0.4954], ["Ga", 0.6667, 0.8333, 0.4954], ["Ga", 0.5, 0.0, 0.4954], ["Ga", 0.6667, 0.3333, 0.4954], ["Ga", 0.8333, 0.6667, 0.4954], ["Ga", 0.8333, 0.1667, 0.4954], ["N", 0.1667, 0.6667, 0.4815], ["N", 0.3333, 1.0, 0.4815], ["N", 0.1667, 0.1667, 0.4815], ["N", 0.3333, 0.5, 0.4815], ["N", 0.5, 0.8333, 0.4815], ["N", 0.5, 0.3333, 0.4815], ["N", 0.6667, 0.6667, 0.4815], ["N", 0.8333, 1.0, 0.4815], ["N", 0.6667, 0.1667, 0.4815], ["N", 0.8333, 0.5, 0.4815], ["N", 0.0, 0.8333, 0.4815], ["N", 1.0, 0.3333, 0.4815], ["Ga", 0.1667, 0.6667, 0.4391], ["Ga", 0.3333, 1.0, 0.4391], ["Ga", 0.1667, 0.1667, 0.4391], ["Ga", 0.3333, 0.5, 0.4391], ["Ga", 0.5, 0.8333, 0.4391], ["Ga", 0.5, 0.3333, 0.4391], ["Ga", 0.6667, 0.6667, 0.4391], ["Ga", 0.8333, 1.0, 0.4391], ["Ga", 0.6667, 0.1667, 0.4391], ["Ga", 0.8333, 0.5, 0.4391], ["Ga", 0.0, 0.8333, 0.4391], ["Ga", 1.0, 0.3333, 0.4391], ["N", 0.0, 0.5, 0.4252], ["N", 0.1667, 0.8333, 0.4252], ["N", 0.0, 0.0, 0.4252], ["N", 0.1667, 0.3333, 0.4252], ["N", 0.3333, 0.6667, 0.4252], ["N", 0.3333, 0.1667, 0.4252], ["N", 0.5, 0.5, 0.4252], ["N", 0.6667, 0.8333, 0.4252], ["N", 0.5, 0.0, 0.4252], ["N", 0.6667, 0.3333, 0.4252], ["N", 0.8333, 0.6667, 0.4252], ["N", 0.8333, 0.1667, 0.4252], ["Ga", 0.0, 0.5, 0.3828], ["Ga", 0.1667, 0.8333, 0.3828], ["Ga", 0.0, 0.0, 0.3828], ["Ga", 0.1667, 0.3333, 0.3828], ["Ga", 0.3333, 0.6667, 0.3828], ["Ga", 0.3333, 0.1667, 0.3828], ["Ga", 0.5, 0.5, 0.3828], ["Ga", 0.6667, 0.8333, 0.3828], ["Ga", 0.5, 0.0, 0.3828], ["Ga", 0.6667, 0.3333, 0.3828], ["Ga", 0.8333, 0.6667, 0.3828], ["Ga", 0.8333, 0.1667, 0.3828], ["N", 0.1667, 0.6667, 0.369], ["N", 0.3333, 1.0, 0.369], ["N", 0.1667, 0.1667, 0.369], ["N", 0.3333, 0.5, 0.369], ["N", 0.5, 0.8333, 0.369], ["N", 0.5, 0.3333, 0.369], ["N", 0.6667, 0.6667, 0.369], ["N", 0.8333, 1.0, 0.369], ["N", 0.6667, 0.1667, 0.369], ["N", 0.8333, 0.5, 0.369], ["N", 0.0, 0.8333, 0.369], ["N", 1.0, 0.3333, 0.369], ["H", 0.3333, 1.0, 0.3469], ["H", 0.1667, 0.1667, 0.3469], ["H", 0.3333, 0.5, 0.3469], ["H", 0.5, 0.8333, 0.3469], ["H", 0.6667, 0.6667, 0.3469], ["H", 0.6667, 0.1667, 0.3469], ["H", 0.8333, 0.5, 0.3469], ["H", 0.0, 0.8333, 0.3469], ["H", 1.0, 0.3333, 0.3469], ["Ga", 0.0061, 0.5003, 0.9984], ["Ga", 0.1686, 0.8353, 0.0014], ["Ga", 0.001, 0.998, 0.0008], ["Ga", 0.1641, 0.3313, 0.001], ["Ga", 0.3374, 0.665, 0.9987], ["Ga", 0.3338, 0.1654, 0.9995], ["Ga", 0.5029, 0.4999, 0.0026], ["Ga", 0.6689, 0.8312, 0.0005], ["Ga", 0.4986, 0.9987, 0.9969], ["Ga", 0.6729, 0.3304, 0.0031], ["Ga", 0.8386, 0.6678, 0.9998], ["Ga", 0.8328, 0.1605, 0.9996], ["N", 0.172, 0.6681, 0.0129], ["N", 0.336, 0.0017, 0.0141], ["N", 0.1674, 0.1656, 0.0136], ["N", 0.3332, 0.4979, 0.0142], ["N", 0.5005, 0.8324, 0.0129], ["N", 0.5024, 0.3313, 0.0144], ["N", 0.6716, 0.6653, 0.0146], ["N", 0.8357, 0.998, 0.0143], ["N", 0.6679, 0.1604, 0.0142], ["N", 0.8409, 0.5021, 0.0133], ["N", 0.0017, 0.8338, 0.015], ["N", 0.9971, 0.3302, 0.0135], ["Ga", 0.1677, 0.6668, 0.0557], ["Ga", 0.3346, 0.0007, 0.056], ["Ga", 0.1669, 0.1664, 0.0562], ["Ga", 0.333, 0.5003, 0.0564], ["Ga", 0.4996, 0.8337, 0.0554], ["Ga", 0.4997, 0.3326, 0.0566], ["Ga", 0.6681, 0.6671, 0.0566], ["Ga", 0.8337, 0.0, 0.0564], ["Ga", 0.6663, 0.1643, 0.0562], ["Ga", 0.8353, 0.5012, 0.056], ["Ga", 0.0001, 0.8335, 0.0567], ["Ga", 0.9988, 0.3327, 0.056], ["N", 0.0, 0.5, 0.0701], ["N", 0.1667, 0.8333, 0.0701], ["N", 0.0, 0.0, 0.0701], ["N", 0.1667, 0.3333, 0.0701], ["N", 0.3333, 0.6667, 0.0701], ["N", 0.3333, 0.1667, 0.0701], ["N", 0.5, 0.5, 0.0701], ["N", 0.6667, 0.8333, 0.0701], ["N", 0.5, 0.0, 0.0701], ["N", 0.6667, 0.3333, 0.0701], ["N", 0.8333, 0.6667, 0.0701], ["N", 0.8333, 0.1667, 0.0701], ["Ga", 0.0, 0.5, 0.1125], ["Ga", 0.1667, 0.8333, 0.1125], ["Ga", 0.0, 0.0, 0.1125], ["Ga", 0.1667, 0.3333, 0.1125], ["Ga", 0.3333, 0.6667, 0.1125], ["Ga", 0.3333, 0.1667, 0.1125], ["Ga", 0.5, 0.5, 0.1125], ["Ga", 0.6667, 0.8333, 0.1125], ["Ga", 0.5, 0.0, 0.1125], ["Ga", 0.6667, 0.3333, 0.1125], ["Ga", 0.8333, 0.6667, 0.1125], ["Ga", 0.8333, 0.1667, 0.1125], ["N", 0.1667, 0.6667, 0.1264], ["N", 0.3333, 1.0, 0.1264], ["N", 0.1667, 0.1667, 0.1264], ["N", 0.3333, 0.5, 0.1264], ["N", 0.5, 0.8333, 0.1264], ["N", 0.5, 0.3333, 0.1264], ["N", 0.6667, 0.6667, 0.1264], ["N", 0.8333, 1.0, 0.1264], ["N", 0.6667, 0.1667, 0.1264], ["N", 0.8333, 0.5, 0.1264], ["N", 0.0, 0.8333, 0.1264], ["N", 1.0, 0.3333, 0.1264], ["Ga", 0.1667, 0.6667, 0.1688], ["Ga", 0.3333, 1.0, 0.1688], ["Ga", 0.1667, 0.1667, 0.1688], ["Ga", 0.3333, 0.5, 0.1688], ["Ga", 0.5, 0.8333, 0.1688], ["Ga", 0.5, 0.3333, 0.1688], ["Ga", 0.6667, 0.6667, 0.1688], ["Ga", 0.8333, 1.0, 0.1688], ["Ga", 0.6667, 0.1667, 0.1688], ["Ga", 0.8333, 0.5, 0.1688], ["Ga", 0.0, 0.8333, 0.1688], ["Ga", 1.0, 0.3333, 0.1688], ["N", 0.0, 0.5, 0.1827], ["N", 0.1667, 0.8333, 0.1827], ["N", 0.0, 0.0, 0.1827], ["N", 0.1667, 0.3333, 0.1827], ["N", 0.3333, 0.6667, 0.1827], ["N", 0.3333, 0.1667, 0.1827], ["N", 0.5, 0.5, 0.1827], ["N", 0.6667, 0.8333, 0.1827], ["N", 0.5, 0.0, 0.1827], ["N", 0.6667, 0.3333, 0.1827], ["N", 0.8333, 0.6667, 0.1827], ["N", 0.8333, 0.1667, 0.1827], ["Ga", 0.0, 0.5, 0.2251], ["Ga", 0.1667, 0.8333, 0.2251], ["Ga", 0.0, 0.0, 0.2251], ["Ga", 0.1667, 0.3333, 0.2251], ["Ga", 0.3333, 0.6667, 0.2251], ["Ga", 0.3333, 0.1667, 0.2251], ["Ga", 0.5, 0.5, 0.2251], ["Ga", 0.6667, 0.8333, 0.2251], ["Ga", 0.5, 0.0, 0.2251], ["Ga", 0.6667, 0.3333, 0.2251], ["Ga", 0.8333, 0.6667, 0.2251], ["Ga", 0.8333, 0.1667, 0.2251], ["N", 0.1667, 0.6667, 0.239], ["N", 0.3333, 1.0, 0.239], ["N", 0.1667, 0.1667, 0.239], ["N", 0.3333, 0.5, 0.239], ["N", 0.5, 0.8333, 0.239], ["N", 0.5, 0.3333, 0.239], ["N", 0.6667, 0.6667, 0.239], ["N", 0.8333, 1.0, 0.239], ["N", 0.6667, 0.1667, 0.239], ["N", 0.8333, 0.5, 0.239], ["N", 0.0, 0.8333, 0.239], ["N", 1.0, 0.3333, 0.239], ["H", 0.3333, 1.0, 0.2611], ["H", 0.1667, 0.1667, 0.2611], ["H", 0.3333, 0.5, 0.2611], ["H", 0.5, 0.8333, 0.2611], ["H", 0.6667, 0.6667, 0.2611], ["H", 0.6667, 0.1667, 0.2611], ["H", 0.8333, 0.5, 0.2611], ["H", 0.0, 0.8333, 0.2611], ["H", 1.0, 0.3333, 0.2611], ["N", 0.3206, 0.6713, 0.6568], ["O", 0.7116, 0.2502, 0.91], ["Ti", 0.9959, 0.7595, 0.818], ["Ga", 0.1168, 0.6009, 0.7675], ["Ti", 0.7975, 0.7508, 0.8771], ["O", 0.189, 0.1511, 0.6952], ["O", 0.037, 0.0896, 0.7488], ["O", 0.3514, 0.3456, 0.7438], ["Ti", 0.5702, 0.8306, 0.8829], ["O", 0.0786, 0.6548, 0.6937], ["O", 0.6936, 0.9568, 0.9095], ["O", 0.465, 0.9598, 0.7658], ["Ga", 0.8906, 0.4238, 0.8287], ["O", 0.0672, 0.4865, 0.8449], ["Ti", 0.2982, 0.4842, 0.7436], ["O", 0.795, 0.5048, 0.7013], ["O", 0.6759, 0.1836, 0.6897], ["Ti", 0.8229, 0.3303, 0.726], ["Ti", 0.9113, 0.9243, 0.7743], ["O", 0.5135, 0.4972, 0.9622], ["O", 0.7081, 0.3226, 0.8489], ["O", 0.3235, 0.5716, 0.8416], ["O", 0.2362, 0.7541, 0.7401], ["N", 0.6462, 0.6744, 0.693], ["O", 0.1712, 0.5655, 0.9035], ["Ga", 0.2506, 0.2633, 0.94], ["N", 0.8459, 0.0239, 0.6898], ["Ga", 0.4998, 0.1654, 0.6766], ["O", 0.8859, 0.698, 0.9605], ["O", 0.2017, 0.4956, 0.7776], ["O", 0.1679, 0.8699, 0.9622], ["Ga", 0.5109, 0.6596, 0.8251], ["O", 0.6737, 0.3212, 0.9633], ["N", 0.6736, 0.8156, 0.9602], ["N", 0.6583, 0.8458, 0.6498], ["O", 0.9417, 0.7978, 0.8525], ["N", 0.5016, 0.3326, 0.6934], ["O", 0.9798, 0.8417, 0.6894], ["Ga", 0.9867, 0.1584, 0.6652], ["Ga", 0.1486, 0.9966, 0.6687], ["N", 0.8401, 0.5522, 0.8148], ["Ga", 0.7811, 0.9675, 0.8364], ["N", 0.3454, 0.1835, 0.9572], ["O", 0.6619, 0.557, 0.7486], ["Ga", 0.8658, 0.0514, 0.7298], ["O", 0.2104, 0.0534, 0.8545], ["Ti", 0.1842, 0.5002, 0.9381], ["N", 0.5549, 0.5193, 0.8122], ["Ti", 0.0895, 0.0858, 0.8322], ["O", 0.223, 0.475, 0.7087], ["Ga", 0.1767, 0.876, 0.7626], ["Ti", 0.5619, 0.1008, 0.838], ["O", 0.611, 0.2776, 0.7482], ["Ga", 0.6649, 0.1531, 0.9432], ["O", 0.9509, 0.0576, 0.8564], ["Ga", 0.3307, 0.0036, 0.9416], ["O", 0.4664, 0.2226, 0.8067], ["O", 0.8362, 0.7585, 0.7963], ["Ti", 0.6078, 0.2843, 0.8857], ["Ga", 0.4094, 0.8952, 0.7278], ["O", 0.9479, 0.3287, 0.8043], ["O", 0.8811, 0.8518, 0.9128], ["Ga", 0.5385, 0.3831, 0.7322], ["O", 0.7369, 0.5687, 0.8768], ["Ga", 0.5323, 0.3447, 0.9499], ["Ti", 0.6648, 0.9955, 0.6753], ["Ga", 0.4557, 0.4645, 0.8914], ["O", 0.5316, 0.3661, 0.9117], ["Ga", 0.9928, 0.691, 0.662], ["O", 0.5042, 0.0031, 0.6484], ["O", 0.8073, 0.1226, 0.9592], ["Ti", 0.4831, 0.1398, 0.7733], ["Ga", 0.6543, 0.5069, 0.6721], ["N", 0.816, 0.6621, 0.649], ["Ga", 0.7128, 0.575, 0.7871], ["O", 0.9951, 0.7901, 0.7481], ["O", 0.9876, 0.5013, 0.6472], ["N", 0.5423, 0.6568, 0.9019], ["N", 0.6691, 0.7814, 0.8524], ["Ti", 0.8105, 0.8202, 0.6748], ["Ga", 0.1345, 0.5254, 0.6805], ["N", 0.1607, 0.7494, 0.7946], ["O", 0.3497, 0.632, 0.958], ["Ti", 0.2823, 0.9563, 0.8697], ["O", 0.283, 0.3874, 0.9119], ["O", 0.0571, 0.5082, 0.96], ["Ga", 0.8221, 0.3289, 0.6639], ["N", 0.476, 0.4904, 0.6503], ["N", 0.4755, 0.1096, 0.8749], ["N", 0.8328, 0.1917, 0.7456], ["O", 0.4941, 0.7781, 0.8014], ["O", 0.3641, 0.9796, 0.6959], ["O", 0.838, 0.1784, 0.6456], ["Ti", 0.8191, 0.1662, 0.7866], ["Ga", 0.527, 0.6583, 0.9422], ["Ti", 0.0052, 0.8449, 0.9408], ["O", 0.1519, 0.3256, 0.9607], ["O", 0.6727, 0.3418, 0.6474], ["N", 0.8677, 0.0364, 0.8004], ["O", 0.1608, 0.7622, 0.8573], ["Ga", 0.215, 0.1499, 0.736], ["O", 0.9497, 0.3576, 0.6938], ["Ga", 0.3654, 0.8297, 0.799], ["O", 0.1548, 0.3095, 0.6512], ["Ti", 0.8015, 0.9572, 0.9389], ["Ti", 0.3417, 0.3063, 0.6695], ["N", 0.3387, 0.1599, 0.6494], ["Ti", 0.2214, 0.6399, 0.8665], ["Ga", 0.638, 0.7084, 0.7329], ["O", 0.391, 0.9591, 0.8281], ["O", 0.4785, 0.3719, 0.8597], ["O", 0.6514, 0.0116, 0.8523], ["N", 0.4915, 0.0114, 0.9561], ["Ga", 0.3279, 0.8508, 0.6646], ["O", 0.6545, 0.147, 0.8003], ["O", 0.4546, 0.6404, 0.743], ["Ga", 0.16, 0.4197, 0.8186], ["N", 0.2036, 0.2751, 0.8203], ["O", 0.9896, 0.9886, 0.9595], ["O", 0.0742, 0.9484, 0.8029], ["Ga", 0.3947, 0.3316, 0.8211], ["O", 0.2171, 0.9438, 0.9091], ["Ti", 0.9482, 0.6392, 0.7226], ["Ga", 0.4999, 0.6679, 0.6658], ["N", 0.7701, 0.8738, 0.7481], ["O", 0.3948, 0.7993, 0.8782], ["N", 0.3033, 0.0656, 0.7546], ["O", 0.0025, 0.0094, 0.6463], ["N", 0.9485, 0.5013, 0.7461], ["N", 0.1654, 0.8479, 0.6482], ["Ga", 0.6703, 0.4866, 0.8408], ["O", 0.5454, 0.8906, 0.7035]]}, "definitions": "The barrier for holes is the channel's valence edge less the insulator's, and that for electrons is the insulator's conduction edge less the channel's. By our own rule, the glass's valence edge passes over one filled level for every 20 anions, which in oxides usually puts it 0.2 to 0.7 eV under the highest, and with nitrogen can put it further. Its conduction edge passes over up to as many empty levels that are spread over fewer than ten atoms.", "run_times": ["r²SCAN and HSE06 on the channel's crystal (4 atoms): 11 s on 16 vCPUs (Intel Xeon).", "melt, quench and vibrations of the glass with PET-MAD, 6 runs (119 atoms): 2,695 to 4,196 s each on 4 vCPUs (AMD EPYC).", "r²SCAN relaxation of the glass in the DFT code, 6 runs (119 atoms): 353 to 992 s each on 16 vCPUs (Intel Xeon).", "levels of the glass in the DFT code, once with HSE06 and twice with dielectric-dependent PBE0, 6 runs (119 atoms): 657 to 933 s each on 16 vCPUs (Intel Xeon).", "melt and quench of the insulator on the channel with PET-MAD, 10 runs (300 atoms): 1,339 to 2,531 s each on 16 vCPUs (AMD EPYC).", "r²SCAN relaxation of the stack in the DFT code, 10 runs (390 atoms): 458 to 1,403 s each on 16 vCPUs (Intel Xeon)."]}